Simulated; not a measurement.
{"formula": "Al2SiTe", "space_group": "I-42d", "property": "point defect", "of": {"defect": "N on Si's site"}, "method": {"name": "r²SCAN+rVV10 supercell at one k-point, searched from several starting structures in PBEsol, corrected for its size, and set against HSE06's band edges", "program": "VASP 6.6.1, with our DFT code for the band edges and the permittivity, and pydefect 0.10.1 for the correction"}, "notes": ["Charges from +1 to −1 were calculated, in a supercell of 48 atoms whose images lie 11.1 Å apart. There, at one mean-value k-point, away from Γ, VASP relaxed nine defect structures with PBEsol, and then, with r²SCAN+rVV10, the best at each charge that the defect held. A relaxation stops, often at its first step in the second functional, once it is predicted to gain under 4 meV more in the first or 8 meV in the second, and that gain is counted. One that runs out of steps may have up to 50 meV left. The size correction (after Kumagai and Oba) uses a static permittivity of 11.5 to 12.1 by axis.", "N₂ is taken as no richer than at 1000 K and 1 bar, and all else is at 0 K.", "Only the nearest neighbours are listed, so longer bonds may be left out.", "The remaining notes are on the crystal's structure and ground state.", "The gap in r²SCAN+rVV10 is typically 20 to 30% too narrow, by our tests.", "With spin–orbit coupling a gap in r²SCAN+rVV10 is usually too narrow, so it needn't be nearer the real one than the gap without."], "caution": "Some of these results are doubtful; see the notes after them.", "values": {"host_band_gap_eV": 1.58, "stable_charges": [1, -1], "further_charges_may_be_stable": true, "transition_levels": [{"charges": "+1/-1", "above_valence_band_eV": 1.28, "below_conduction_band_eV": 0.3}], "formation_energy_with_fermi_level_at_valence_band_top_eV": {"+1": 1.56, "0": 2.86, "-1": 4.13}, "formation_energy_with_fermi_level_in_mid_gap_eV": 2.35, "growth_for_these_energies": {"favours_the_defect": "most", "chemical_potentials_from_elements_at_0_K_eV": {"N": -3.36, "Si": 0.0}, "in_equilibrium_with": ["the phases into which the crystal would decompose, in its place", "elemental Al", "elemental Si", "solid AlN from the Materials Project"]}, "capture_of_a_carrier": {"charge_before": -1, "captures": "hole", "zero_phonon_line_eV": 1.27, "relaxation_energy_eV": 0.41, "mean_phonon_energy_meV": 34, "huang_rhys_factor": 12.1, "classical_barrier_to_nonradiative_capture_eV": 0.45, "emission_peak_if_radiative_eV": 0.86, "emission_width_at_300_K_eV": 0.37}}, "structure": {"cell": {"a": 5.941, "c": 11.883}, "sites": [["Al", "8d", 0.2047, 0.25, 0.125], ["Si", "4a", 0, 0, 0], ["Te", "4b", 0, 0, 0.5]], "relaxed_in": "r²SCAN+rVV10", "starting_structure": "a calculated one from the Alexandria database"}, "ground_state": {"method": "r²SCAN+rVV10", "program": "our DFT code", "energy_above_hull_meV_per_atom": 41, "magnetic_order": "none"}, "notes_on_the_results": {"notes": ["Aligned by the mean electrostatic potential, HSE06's valence-band top lies 0.24 eV below r²SCAN+rVV10's, and its conduction-band bottom 0.11 eV above r²SCAN+rVV10's, whose gap is 1.22 eV with the supercell's settings. These values leave out spin–orbit coupling, which narrows the ground state's gap by 0.12 eV. Unless it is said below, a deep level stays put while those edges move, so its depth changes by that edge's shift.", "The level (+1/−1) takes more than one electron at once, but there the charge 0 lies 0.01 eV higher, so near that a negative U isn't shown.", "At a charge of +1, it has 4 Al at 2.02 Å, where Si had 4 Al at 2.43 Å. At a charge of −1, it has 4 Al at 1.91 to 2.10 Å, where Si had 4 Al at 2.43 Å, and lies 0.4 Å off the site, and one Al atom has moved 0.8 Å towards the defect's site.", "These energies put the crystal 41 meV per atom above its competing phases of other formulas, so it is taken as level with them, which narrows the chemical potentials' range or fixes them.", "At a charge of −1 the defect can capture a hole from the valence-band top, which frees 1.27 eV. The atoms then move, by 5.1 amu^½ Å in mass-weighted distance, and give 0.41 eV to phonons, so the emission peaks at 0.86 eV. Of that relaxation, 0.03 eV is the correction for the cell's size, mostly for the ions' polarisation beyond it. The motion and its forces are only those within the cell. By the forces that set off that motion, the phonons' mean energy is 34 meV, and so the Huang–Rhys factor is 12. That makes the band 0.28 eV wide at half its height in the cold, and 0.37 eV at 300 K. The two states' parabolas cross 0.45 eV up, which is the classical barrier to capture without light. Any error in HSE06's gap passes into these energies. This capture is at the level (0/−1), 1.27 eV above the valence-band top and 0.31 eV below the conduction-band bottom. That isn't among the levels above, since the state at a charge of 0 misses being stable by 0.01 eV where it comes nearest. In that state, with one unpaired electron and 47% of the atoms' spin on four Al and one N, it has 4 Al at 2.00 Å, where Si had 4 Al at 2.43 Å. Stiff modes rule the phonons' mean energy, so the Huang–Rhys factor is a lower bound. In our tests in GaN, this method's emission peaks were 0.15 to 0.9 eV too low.", "At a charge of −1 the extra electrons spread widely from each of the search's usual starting structures that settled in PBEsol, whose conduction band lies too low. So two distorted starting structures were relaxed again at a k-point where that band lies 0.39 eV higher. The lowest structure that kept those electrons localised was relaxed in r²SCAN+rVV10 at the usual k-point, and kept them there too."], "on_the_method": {"known_error": "Twenty donors' levels were 0.15 eV from measured ones on average, but the seven deeper than 0.1 eV were 0.4 off and the worst 1.4; formation energies were 0.5 eV off for Schottky and Frenkel pairs, nearly all in halides, and a like calculation of neutral oxygen vacancies was 0.8 eV off."}}, "run_times": {"this_property": ["Our DFT code, r²SCAN single point, 2 runs (8 atoms): 4 s (75 k-points) and 9 s (200 k-points) on 4 vCPUs.", "Our DFT code, r²SCAN single point with band energies, 3 runs (8 atoms, 75 k-points): from 5 s (bands at 6 k-points) to 8 s (bands at 22 k-points) on 4 vCPUs, summing to 20 s.", "Our DFT code, HSE06 single point with band energies (8 atoms, 75 k-points, bands at 3 k-points): 58 s on 16 vCPUs (AMD EPYC).", "Our DFT code, r²SCAN single point with band energies (8 atoms, 5×5×5 k-mesh, bands at 4 k-points): 7 s on 4 vCPUs (AMD EPYC).", "Our DFT code, r²SCAN DFPT Γ-point phonons, permittivity and Born charges with their ground state (8 atoms, 147 k-points, 8×8×8 k-mesh for the density and further k-points of its own for the field's response): 28 s on 16 vCPUs (AMD EPYC).", "pydefect, finite-size charge corrections, 11 runs: 2 to 3 s each on 4 vCPUs, summing to 29 s.", "Its runs, timed or not, include those on the perfect crystal, and any on an element, but not those behind its hull of competing phases."]}}